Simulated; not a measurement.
{"formula": "AgInO(SeO4)", "space_group": "C2/c", "property": "infrared spectrum", "method": {"name": "r²SCAN, from the harmonic vibrations at Γ and the Born charges", "program": "dft", "known_error": "In our tests of r²SCAN on 200 measured infrared and Raman lines of 41 crystals, half of the frequencies were within 1.6% and nine in ten within 7%, soft ones worst, but no intensity was compared with a measurement."}, "notes": ["By symmetry, the optical modes are 9Ag + 12Bg, seen in Raman spectra alone; and 11Au + 13Bu, seen in infrared spectra alone.", "Only a few kinds of bond are examined in naming a mode's motion, so it may also stretch others.", "The lines are at their harmonic, transverse frequencies, and a negative one is imaginary. Stability away from Γ wasn't calculated. Intensities are areas, averaged over directions and for a mole of the formula as it's written. A relative one has the largest as 100, and is null where symmetry forbids the line. Brackets give the direction of the field that is absorbed. Only the main shares of the kinetic energy are given.", "The remaining notes are on the crystal's structure and ground state.", "r²SCAN puts Cu's and Ag's filled d levels too high, so such a compound's gap is typically 0.8 to 1.5 eV too narrow, and can close."], "caution": "Some of these results are doubtful; see the notes after them.", "values": {"infrared_active_lines": 24, "strongest_line_cm-1": null, "as_calculated_for_the_unstable_structure": {"strongest_line_cm-1": 832, "its_intensity_km_per_mol": 634, "total_intensity_km_per_mol": 3724, "highest_polar_longitudinal_frequency_cm-1": 885, "lines": [{"frequency_cm-1": -39, "symmetry": "Bg", "relative_intensity": null, "raman_active": true, "kinetic_energy": "O 66%, Ag 18%, Se 16%"}, {"frequency_cm-1": 46, "symmetry": "Bu (⊥ b)", "relative_intensity": 3, "raman_active": false, "kinetic_energy": "Ag 54%, O 25%"}, {"frequency_cm-1": 49, "symmetry": "Bg", "relative_intensity": null, "raman_active": true, "kinetic_energy": "Ag 94%"}, {"frequency_cm-1": 59, "symmetry": "Bu (⊥ b)", "relative_intensity": 3, "raman_active": false, "kinetic_energy": "Ag 67%, In 16%"}, {"frequency_cm-1": 65, "symmetry": "Bg", "relative_intensity": null, "raman_active": true, "kinetic_energy": "Ag 79%, O 20%"}, {"frequency_cm-1": 86, "symmetry": "Bu (⊥ b)", "relative_intensity": 0, "raman_active": false, "kinetic_energy": "O 60%, In 24%, Ag 16%", "motion": "turns SeO₄ groups"}, {"frequency_cm-1": 88, "symmetry": "Au (∥ b)", "relative_intensity": 0, "raman_active": false, "kinetic_energy": "In 62%, O 31%"}, {"frequency_cm-1": 99, "symmetry": "Ag", "relative_intensity": null, "raman_active": true, "kinetic_energy": "Ag 44%, O 31%, Se 25%"}, {"frequency_cm-1": 104, "symmetry": "Bg", "relative_intensity": null, "raman_active": true, "kinetic_energy": "O 67%, Se 26%"}, {"frequency_cm-1": 116, "symmetry": "Bu (⊥ b)", "relative_intensity": 10, "raman_active": false, "kinetic_energy": "In 68%, O 21%"}, {"frequency_cm-1": 128, "symmetry": "Bu (⊥ b)", "relative_intensity": 4, "raman_active": false, "kinetic_energy": "In 39%, O 38%, Se 22%"}, {"frequency_cm-1": 131, "symmetry": "Bg", "relative_intensity": null, "raman_active": true, "kinetic_energy": "Se 60%, O 39%", "motion": "shifts SeO₄ groups"}, {"frequency_cm-1": 132, "symmetry": "Au (∥ b)", "relative_intensity": 4, "raman_active": false, "kinetic_energy": "In 44%, Ag 36%, O 19%"}, {"frequency_cm-1": 144, "symmetry": "Bu (⊥ b)", "relative_intensity": 35, "raman_active": false, "kinetic_energy": "In 56%, O 26%, Se 18%"}, {"frequency_cm-1": 147, "symmetry": "Ag", "relative_intensity": null, "raman_active": true, "kinetic_energy": "Ag 52%, O 31%, Se 16%"}, {"frequency_cm-1": 151, "symmetry": "Au (∥ b)", "relative_intensity": 14, "raman_active": false, "kinetic_energy": "O 38%, In 32%, Ag 16%"}, {"frequency_cm-1": 185, "symmetry": "Bg", "relative_intensity": null, "raman_active": true, "kinetic_energy": "O 89%"}, {"frequency_cm-1": 188, "symmetry": "Bu (⊥ b)", "relative_intensity": 12, "raman_active": false, "kinetic_energy": "O 88%"}, {"frequency_cm-1": 199, "symmetry": "Au (∥ b)", "relative_intensity": 13, "raman_active": false, "kinetic_energy": "O 47%, In 38%"}, {"frequency_cm-1": 200, "symmetry": "Ag", "relative_intensity": null, "raman_active": true, "kinetic_energy": "O 83%, Se 17%", "motion": "turns SeO₄ groups"}, {"frequency_cm-1": 215, "symmetry": "Bg", "relative_intensity": null, "raman_active": true, "kinetic_energy": "O 97%", "motion": "turns SeO₄ groups"}, {"frequency_cm-1": 227, "symmetry": "Bu (⊥ b)", "relative_intensity": 4, "raman_active": false, "kinetic_energy": "O 91%", "motion": "turns SeO₄ groups"}, {"frequency_cm-1": 251, "symmetry": "Au (∥ b)", "relative_intensity": 5, "raman_active": false, "kinetic_energy": "In 68%, O 19%"}, {"frequency_cm-1": 301, "symmetry": "Ag", "relative_intensity": null, "raman_active": true, "kinetic_energy": "O 99%", "motion": "bends SeO₄ groups"}, {"frequency_cm-1": 330, "symmetry": "Au (∥ b)", "relative_intensity": 8, "raman_active": false, "kinetic_energy": "O 99%", "motion": "bends SeO₄ groups"}, {"frequency_cm-1": 356, "symmetry": "Ag", "relative_intensity": null, "raman_active": true, "kinetic_energy": "O 100%", "motion": "bends SeO₄ groups"}, {"frequency_cm-1": 359, "symmetry": "Bu (⊥ b)", "relative_intensity": 20, "raman_active": false, "kinetic_energy": "O 73%, Se 25%", "motion": "bends SeO₄ groups"}, {"frequency_cm-1": 369, "symmetry": "Au (∥ b)", "relative_intensity": 2, "raman_active": false, "kinetic_energy": "O 92%", "motion": "bends SeO₄ groups"}, {"frequency_cm-1": 390, "symmetry": "Bg", "relative_intensity": null, "raman_active": true, "kinetic_energy": "O 78%, Se 22%", "motion": "bends SeO₄ groups"}, {"frequency_cm-1": 394, "symmetry": "Au (∥ b)", "relative_intensity": 36, "raman_active": false, "kinetic_energy": "O 74%, Se 21%", "motion": "bends SeO₄ groups"}, {"frequency_cm-1": 400, "symmetry": "Ag", "relative_intensity": null, "raman_active": true, "kinetic_energy": "O 81%, Se 18%", "motion": "bends SeO₄ groups"}, {"frequency_cm-1": 427, "symmetry": "Bg", "relative_intensity": null, "raman_active": true, "kinetic_energy": "O 83%, Se 17%", "motion": "bends SeO₄ groups"}, {"frequency_cm-1": 428, "symmetry": "Bu (⊥ b)", "relative_intensity": 22, "raman_active": false, "kinetic_energy": "O 78%, Se 19%", "motion": "bends SeO₄ groups"}, {"frequency_cm-1": 452, "symmetry": "Ag", "relative_intensity": null, "raman_active": true, "kinetic_energy": "O 95%"}, {"frequency_cm-1": 485, "symmetry": "Au (∥ b)", "relative_intensity": 25, "raman_active": false, "kinetic_energy": "O 82%, In 17%"}, {"frequency_cm-1": 671, "symmetry": "Bg", "relative_intensity": null, "raman_active": true, "kinetic_energy": "O 96%", "motion": "stretches In–O"}, {"frequency_cm-1": 737, "symmetry": "Bu (⊥ b)", "relative_intensity": 89, "raman_active": false, "kinetic_energy": "O 88%", "motion": "stretches In–O"}, {"frequency_cm-1": 813, "symmetry": "Bg", "relative_intensity": null, "raman_active": true, "kinetic_energy": "O 79%, Se 21%", "motion": "stretches Se–O antisymmetrically"}, {"frequency_cm-1": 818, "symmetry": "Bu (⊥ b)", "relative_intensity": 98, "raman_active": false, "kinetic_energy": "O 79%, Se 21%", "motion": "stretches Se–O antisymmetrically"}, {"frequency_cm-1": 818, "symmetry": "Au (∥ b)", "relative_intensity": 13, "raman_active": false, "kinetic_energy": "O 98%", "motion": "stretches Se–O symmetrically"}, {"frequency_cm-1": 822, "symmetry": "Ag", "relative_intensity": null, "raman_active": true, "kinetic_energy": "O 91%", "motion": "stretches Se–O"}, {"frequency_cm-1": 823, "symmetry": "Ag", "relative_intensity": null, "raman_active": true, "kinetic_energy": "O 87%", "motion": "stretches Se–O"}, {"frequency_cm-1": 831, "symmetry": "Bu (⊥ b)", "relative_intensity": 66, "raman_active": false, "kinetic_energy": "O 80%, Se 20%", "motion": "stretches Se–O antisymmetrically"}, {"frequency_cm-1": 832, "symmetry": "Au (∥ b)", "relative_intensity": 100, "raman_active": false, "kinetic_energy": "O 79%, Se 21%", "motion": "stretches Se–O antisymmetrically"}, {"frequency_cm-1": 863, "symmetry": "Bg", "relative_intensity": null, "raman_active": true, "kinetic_energy": "O 82%, Se 18%", "motion": "stretches Se–O antisymmetrically"}]}}, "structure": {"cell": {"a": 7.292, "b": 9.23, "c": 7.339, "beta": 114.29}, "sites": [["Ag", "4e", 0, 0.3261, 0.25], ["In", "4a", 0, 0, 0], ["Se", "4e", 0, 0.6719, 0.25], ["O", "4e", 0, 0.0844, 0.25], ["O", "8f", 0.1031, 0.2256, 0.6331], ["O", "8f", 0.1683, 0.436, 0.9147]], "relaxed_in": "r²SCAN", "starting_structure": "a calculated one from the Alexandria database"}, "ground_state": {"method": "r²SCAN", "program": "dft", "energy_above_hull_meV_per_atom": 47, "magnetic_order": "none"}, "notes_on_the_results": {"notes": ["The second strongest line, at 818 cm⁻¹, is 98% as strong as the strongest, so a small error could make them change places. No line or strength counts as a value, since the structure is unstable.", "The Born charges, as means over directions and each element's atoms, are 1.30 for Ag, 3.45 for In, 3.54 for Se and −1.66 for O. A line's dipole needn't follow from the mean Born charges, since their principal values run from 1.10 to 1.62 for Ag and from −2.61 to −1.04 for O.", "An imaginary frequency means that in r²SCAN the crystal would distort along that vibration. Moving the atoms along the vibration at 39i cm⁻¹ would lower the space group to P-1."]}, "run_times": {"this_property": ["r²SCAN DFPT Γ-point phonons, permittivity and Born charges with their ground state (16 atoms, 96 k-points, further k-points of its own for the field's response): 2.9 min on 16 vCPUs (Intel Xeon)."]}}